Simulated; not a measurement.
{"step": "N(CH3)2* → CH3NCH2* + H*", "covered_by": "O*, 12 in the cell, or 8.6 a nm²", "face": "Al₃Ta(110)", "about": "Part of a network of reactions for the thermal atomic layer deposition of Al3Ta on itself. The slab was cut from the crystal at rev-vdW-DF2's lattice (a = 3.846, c = 8.550 Å), and is 8.1 Å thick, with its lowest 57% of atoms held and Al outermost. In rev-vdW-DF2 it had the lowest surface energy of 23 endings of 9 low-index faces that aren't polar, each in its smallest cell, at chemical potentials midway between those of the film's equilibria with its two neighbouring solids. In rev-vdW-DF2's tests of this slab with Cl, CO and an adatom, a finer k-mesh than the energies' moved an energy of adsorption by up to 0.01 eV (0.7%), a wider cell (where the site was the same) by 0.01 eV (0.6%), and more held layers by 0.04 eV (2.3%), where the percentages are of those energies' mean size.", "method": "Plane-wave PAW DFT in our DFT code. rev-vdW-DF2 made the structures and vibrations, from starts that learned potentials proposed, and r²SCAN+rVV10, optB88-vdW and RPBE are single points on those structures. optB88-vdW is close kin to rev-vdW-DF2, so their agreement shows little. RPBE has no dispersion, so it binds large fragments too weakly, to the slab and to each other. A star marks what is adsorbed. Energies are electronic, with no zero-point energy unless they say so. PET-MAD ran with D3 dispersion. The slab is Al66Ta18, with its lowest 48 atoms held, in a cell of 1.40 nm² by 25 Å, with a dipole correction. Its k-mesh is 2×2 shifted for structures and 3×3 for energies, which are extrapolated from a Gaussian smearing of 0.2 eV. Each energy had a search for lower electronic states. rev-vdW-DF2's also tested for a magnet, and the other methods have spin only where it found one. In a bond or a structure the slab's atoms are marked (s) and the layer's (l), and z is from the slab's highest atom under the layer alone. Atoms count as bonded within 1.22 times the sum of their covalent radii plus 0.1 Å, and hollows of different stacking aren't told apart. Wavenumbers are with the slab held still, so by the reduced mass the stretch of a bond to one of its atoms is too low, by up to about half where that atom is much the lighter. The layer is held still too, so the stretch of a heavy atom's bond to one of its light atoms can be several times too low. The layer's copies are spectators, and whatever the equation names is added to them. Every structure has that same count, which stay whole on the slab but are arranged anew, and its energy is taken against the layer alone, as its own search arranged it, which needn't be the lowest way. What is added can squeeze the spectators into the rest of a small cell, which can cost more than on a wide face at this coverage. Only a metal atom that is added, bare or in a complex, may bond to spectators, and not if one of its ligands is their like. Any other bond to one counts as another species, and so as another step. Whether such a layer would form, or last at a process's temperature, isn't tested here. Each reactant and product is at its lowest found, in a cell of its own with the whole layer.", "the_layer_alone_in_rev-vdW-DF2": {"copies_by_their_bonds": {"O to 2 Al and 1 Ta": 8, "O to 2 Al": 2, "O to 3 Al": 2}}, "search": "The learned potential PET-MAD began 18 scans and 40 guesses with the bonds half made, tried tops in 112 further arrangements of the spectators, and refined the lowest. DFT tried 3 of its lowest paths, and a lower one may exist. Moves between sites, of the spectators too, are taken to be faster than the step.", "known_errors": ["Against 15 barriers of small molecules on Ru, Rh, Ir and NiAl, derived from measurements (three are those of functionals that match molecular beams, one of them RPBE), the mean absolute error was 0.41 eV (46% of the mean size) in rev-vdW-DF2, 0.50 (55%) in r²SCAN+rVV10, 0.35 (39%) in optB88-vdW and 0.16 (18%) in RPBE. On average rev-vdW-DF2 put the 7 from the gas 0.56 eV (77%) too low, the 5 splittings on the surface 0.29 eV (31%) too low and the 3 recombinations 0.28 eV (22%) too high. In rev-vdW-DF2, 29 differences between them of over 0.2 eV (0.87 on average) were 58% off, and 86% had the right sign. So rev-vdW-DF2 missed our pass mark (0.2 eV and 25%, with differences under 50% off and 85% right in sign). RPBE met it. Trends between faces are barely tested. No measured case had a halogen, a precursor or a large ligand, or was on Mo or a silicide.", "That check is of clean faces. Among spectators only two values were checked, water's binding among O on Ru and CO's barrier to burning among O on Rh (with 0.44 of a layer, against the measured 0.5), and the mean absolute error was 0.18 eV (20% of the mean size) in rev-vdW-DF2, 0.33 (37%) in r²SCAN+rVV10, 0.18 (21%) in optB88-vdW and 0.27 (30%) in RPBE. These are too few for a pass.", "A lower arrangement may exist. A fragment that is no step's reactant has seldom had such a start.", "Of 161 random states and tops on covered faces, a search twice as long from another seed found one lower by over 0.1 eV for 29 (18%), by 1.12 eV at most, and only a higher one for 25. It found one for 1 of the 2 that had none.", "In 14 random cases with no spin in the narrower cells, VASP's r²SCAN+rVV10 gave the saddles' heights over their two ends within 0.008 eV of this program's on average (1.0% of their mean size), and 0.04 eV at worst."], "outcome": "The top is a saddle that was converged on DFT's forces, with a negative curvature along its mode. DFT relaxations from its two sides gave the structures before and after it. Those could stop at 0.05 eV/Å, so either may be a shelf and no true minimum.", "top_above_the_reactants_eV": {"covered": {"rev-vdW-DF2": 1.64, "r²SCAN+rVV10": 1.75, "optB88-vdW": 1.64, "RPBE": 1.66, "range": "0.11 eV, 7% of their mean size (0.11 eV without RPBE)"}, "clean": {"rev-vdW-DF2": 1.4, "r²SCAN+rVV10": 1.51, "optB88-vdW": 1.36, "RPBE": 1.33}}, "top_above_the_products_eV": {"covered": {"rev-vdW-DF2": 0.97, "r²SCAN+rVV10": 1.12, "optB88-vdW": 1.0, "RPBE": 0.74, "range": "0.38 eV, 40% of their mean size (0.15 eV without RPBE)"}, "clean": {"rev-vdW-DF2": 0.42, "r²SCAN+rVV10": 0.45, "optB88-vdW": 0.38, "RPBE": 0.16}}, "reaction_energy_eV": {"covered": {"rev-vdW-DF2": 0.67, "r²SCAN+rVV10": 0.63, "optB88-vdW": 0.64, "RPBE": 0.93, "range": "0.30 eV, 42% of their mean size (0.04 eV without RPBE)", "signs": "agree"}, "clean": {"rev-vdW-DF2": 0.98, "r²SCAN+rVV10": 1.06, "optB88-vdW": 0.98, "RPBE": 1.18}}, "rise_of_the_top_from_the_clean_face_eV": {"rev-vdW-DF2": -0.39, "r²SCAN+rVV10": -0.53, "optB88-vdW": -0.42, "RPBE": -0.21, "range": "0.32 eV, 83% of their mean size (0.14 eV without RPBE)", "signs": "agree"}, "rates": {"about": "By transition-state theory, at kT/h over the highest in free energy of the top and the two sides, with no tunnelling, diffusion or count of equivalent paths. Where two fragments meet, a constant is per site, and is to be multiplied by both coverages. The adsorbate's atoms vibrate harmonically on a rigid slab, with imaginary modes and those under 50 cm⁻¹ raised to that, which understates the entropy of what is loosely bound. They leave out the layer's own vibrations and the entropy of its arrangements.", "°C": [200, 300, 400], "forward": {"rev-vdW-DF2_zero_point_change_to_the_top_eV": -0.17, "rev-vdW-DF2_prefactor_over_the_top_at_300_°C_per_s": "3.9e+13", "log10_rate_constant_per_s": {"rev-vdW-DF2": [-2.1, 0.7, 2.7], "r²SCAN+rVV10": [-3.3, -0.3, 1.8], "optB88-vdW": [-2.2, 0.7, 2.6], "RPBE": [-2.4, 0.5, 2.5], "range": [1.2, 1.0, 0.9], "range_without_RPBE": [1.2, 1.0, 0.9]}}, "backward": {"rev-vdW-DF2_zero_point_change_to_the_top_eV": -0.04, "rev-vdW-DF2_prefactor_over_the_top_at_300_°C_per_s": "1.7e+14", "log10_rate_constant_per_s": {"rev-vdW-DF2": [4.2, 6.1, 7.3], "r²SCAN+rVV10": [2.6, 4.7, 6.2], "optB88-vdW": [3.9, 5.8, 7.1], "RPBE": [6.7, 8.1, 9.1], "range": [4.1, 3.4, 2.9], "range_without_RPBE": [1.6, 1.4, 1.1]}}}, "in_rev-vdW-DF2": {"apart": {"N(CH3)2*": "N to 2 Al", "CH3NCH2*": "C to 1 Al; N to 2 Al", "H*": "H to 2 Al and 1 Ta"}, "along_the_path": {"before": {"eV_against_the_top_on_the_structures_mesh": -1.64, "parting_C6–H8_Å": 1.1, "bonded": "N to 2 Al"}, "top": {"eV_against_the_top_on_the_structures_mesh": 0.0, "parting_C6–H8_Å": 1.93, "bonded": "N to 1 Al; H to 1 Al"}, "after": {"eV_against_the_top_on_the_structures_mesh": -0.14, "parting_C6–H8_Å": 2.9, "bonded": "N to 1 Al; H to 2 Al"}}, "at_the_top": {"bonds_to_the_slab_Å": {"N5–Al(s)": [1.93], "H8–Al(s)": [1.69]}, "own_bonds_Å": {"C1–H2": 1.1, "C1–H3": 1.1, "C1–H4": 1.1, "C1–N5": 1.47, "N5–C6": 1.32, "C6–H7": 1.1, "C6–H9": 1.09}, "bader_charge_e": -0.91, "bader_charges_e": {"C1": 0.32, "H2": 0.04, "H3": 0.01, "H4": 0.01, "N5": -1.36, "C6": 0.53, "H7": 0.08, "H8": -0.66, "H9": 0.12}, "work_function_eV": {"the_layer_alone": 5.07, "with_it": 4.57}, "wavenumbers_cm-1": "379i 44 80 91 164 232 302 399 509 656 828 942 1006 1074 1087 1226 1344 1400 1429 1442 1475 1533 2907 2988 3011 3026 3134", "to_the_nearest_spectators_Å": ["H9–O(l) 2.32", "H8–O(l) 2.61", "H8–O(l) 2.93"], "structure_Å": "C1 0.00 0.00 2.65; H2 -0.02 0.21 3.73; H3 0.18 -1.08 2.52; H4 -0.99 0.25 2.23; N5 1.08 0.76 2.01; C6 0.97 2.08 1.98; H7 0.13 2.59 2.47; H8 0.53 2.56 0.17; H9 1.84 2.66 1.68; Al(s) 2.17 0.09 0.57; Al(s) -0.40 1.32 -0.50; O(l) 3.32 1.41 0.40; O(l) -2.00 1.94 -0.02; O(l) 0.55 5.42 0.84"}}, "doubts": ["Some of these results are doubtful; see the notes after them."], "notes_on_the_results": {"doubts": ["N(CH3)2*, with the layer, moves an atom of the slab by about 1.56 Å, so it doesn't simply lie on the face as that was cut.", "CH3NCH2*, with the layer, moves an atom of the slab by about 1.5 Å, so it doesn't simply lie on the face as that was cut.", "In rev-vdW-DF2 2 of 5 starts of H* didn't stay as they were. The lowest of those moved an atom of the surface by 1.9 Å, 0.03 eV below the given state, which may be short-lived.", "The top, with the layer, moves an atom of the slab by about 1.75 Å, so it doesn't simply lie on the face as that was cut.", "The top is taken against the reactant's rearranged layer too."]}, "run_times": ["a search for a fragment's layers with the learned potential PET-MAD (117 atoms): 8,488 s on 16 vCPUs (AMD EPYC).", "anneals by molecular dynamics, and relaxations with a learned potential, and not DFT (96 atoms): 105 s on one shared H100.", "relaxations with a learned potential, and not DFT (96 atoms): 1 s on one shared H100.", "rev-vdW-DF2 relaxation of a slab in our DFT code, 5 runs (96 atoms): 92 to 132 s each on 16 vCPUs (AMD EPYC, Intel Xeon).", "rev-vdW-DF2 single point on a slab in our DFT code, with a search for lower electronic states, 6 runs (96 to 105 atoms): 26 to 350 s each on 16 vCPUs (AMD EPYC, Intel Xeon).", "a search for a fragment's poses with the learned potential PET-MAD (93 atoms): 574 s on 16 vCPUs (AMD EPYC).", "a search for a step's saddles with the learned potential PET-MAD, 2 runs (93 to 105 atoms): 1,597 to 1,715 s each on 16 vCPUs (AMD EPYC, Intel Xeon).", "a search for a fragment's poses among spectators with the learned potential PET-MAD (105 atoms): 536 s on 16 vCPUs (AMD EPYC).", "rev-vdW-DF2 search for a saddle and its ends in our DFT code, with the learned potential PET-MAD choosing the steps (105 atoms): 3,293 s on 16 vCPUs (Intel Xeon).", "r²SCAN+rVV10 single point on a slab in our DFT code, with a search for lower electronic states, 3 runs (96 to 105 atoms): 150 to 408 s each on 16 vCPUs (AMD EPYC, Intel Xeon).", "optB88-vdW single point on a slab in our DFT code, with a search for lower electronic states, 3 runs (96 to 105 atoms): 52 to 68 s each on 16 vCPUs (AMD EPYC).", "RPBE single point on a slab in our DFT code, with a search for lower electronic states, 3 runs (96 to 105 atoms): 43 to 97 s each on 16 vCPUs (AMD EPYC, Intel Xeon).", "rev-vdW-DF2 force constants of an adsorbate by finite differences in our DFT code, 2 runs (105 atoms): 838 to 1,157 s each on 16 vCPUs (Intel Xeon)."]}